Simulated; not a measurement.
{"property": "hyperfine couplings of a paramagnetic defect, as ESR and ENDOR would see them", "host": "hafnon, HfSiO₄", "formula": "HfSiO4", "defect": "B on a site of Si next to a vacancy of O", "symbol": "B_Si–v_O", "charge": 0, "spin_S": "1/2", "method": "Every coupling is calculated by DFT, and not measured, in the plane-wave PAW program VASP 6.6.1 (a patched build), with the tensors as in Szász, Hornos, Marsman and Gali (Phys. Rev. B 88, 075202). Each is under its method's name: the screened hybrid HSE06; DD-PBE0, an unscreened hybrid with a share of 1/ε∞ = 0.269 of exact exchange (with ε∞ from r²SCAN in our DFT code); the meta-GGA r²SCAN; or the GGA PBEsol. With less exact exchange a trapped carrier tends to spread further. The cell has 180 sites, on r²SCAN's lattice from our DFT code, with the Γ point alone, a cutoff of 400 eV and the PAW files B, Hf_sv, O and Si_GW. The starting structure and the spin came from an earlier search over sites, shapes and spins, in r²SCAN and HSE06 in our DFT code. HSE06 relaxed it at that spin, aiming at forces under 0.05 eV/Å. Each method was then made self-consistent at that one structure and spin, from HSE06's orbitals. The contact term includes VASP's perturbative term for the core's polarisation at B and O, which VASP finds with a GGA's potential in every method. It leaves out the frozen core's polarisation at Hf and Si. No quadrupole coupling is given for Hf, as the field gradient there depends too much on the PAW file or on spin–orbit coupling. The calculation is scalar-relativistic, with no spin–orbit coupling, and so has no g shift and no orbital term. It has no vibrations either. Nuclear spins, moments and abundances are from EasySpin's table, after Stone (IAEA INDC(NDS)-0658 and 0650).", "lab_check": "Couplings of a host's own d metal, or of a guest like it, with spin in its d shell are hardly checked, and may be as poor as those of other transition metals. For transition-metal guests' own nuclei, the method missed its check against 28 measured couplings: HSE06's median error in a coupling's size was 39%, with 8 within 30%. DD-PBE0's was 39%, r²SCAN's 51% and PBEsol's 48%. Even the 16 d³ and d⁵ ions of V to Fe, which have little orbital moment, were all too small in size in HSE06, by 30 to 57%. The 5 d⁷ and d⁸ ions of Co, Ni and Cu, whose orbital term is left out, were all too large, by 15 to 216%. For nuclei other than transition-metal guests' own, the method passed its check against 73 measured couplings of 45 centres: HSE06's median error in a coupling's size was 7%, with 65 within 30%. DD-PBE0's was 7%, r²SCAN's 10% and PBEsol's 19%. HSE06's median error in 16 measured quadrupole couplings' sizes was 8%, and 58 of 71 centres had the point group of their source's model. Signs weren't checked, and many of the measured values were read from abstracts or from others' tables. Another 8 measured centres have no finished calculation.", "known_error": "In tests in HSE06 on a few centres, the largest coupling of the atom with the most spin changed by up to 7% in a cell twice as large (5 centres, in SiC, AlN, Si₃N₄ and HfO₂), by up to 3% with a higher cutoff and finer grids (9 centres), and by under 1% when relaxed further (10). In the first two of those tests, weaker couplings changed by up to 11% and 6%. All of those were at the Γ point. For five more centres in smaller cells of InGaZnO₄, In₂O₃ and ZnO, three of them at a mean-value point, the higher cutoff and finer grids changed none by over 4%. In narrower gaps the spin reaches further, and the errors are larger: for Se⁺ in Si, in PBEsol, 512 sites on a mesh changed the nearest Si's coupling by about 20%, and a weaker one by over a factor of two. Each PAW file was tested on a few small radicals or free ions, against all-electron X2C in PySCF in the same functional, with the coupling's operator by our own code. Each isotope below has VASP's error in a for the worst test with s-like spin, and for the worst with pure p or d spin, whose a comes from polarisation alone, where there was such a test. Those errors are percentages of the all-electron HSE06 value, and a positive one lies on the side away from zero. With p or d spin, much of r²SCAN's and PBEsol's difference from HSE06 in a is this error in the core's treatment, so b and the atoms' spins compare the functionals more fairly. The field gradients weren't tested in that way. Quadrupole couplings of B, Zn, Ga, Ge and In may be somewhat off. Searching 61 defects again, with three times the random moves, found a lower state at 7 of their 183 stable charges (4%).", "definitions": "Couplings are for H = S·A·I, with the state's whole spin S, and include the sign of the isotope's magnetic moment. The isotropic part a is the contact term. The axial part b is half of the dipolar principal value of largest size, so an axial tensor has a + 2b along its axis and a − b across it. At g = 2, 28.0 MHz splits a line by 1 mT. Vzz is the electric field gradient's principal value of largest size, and η is |Vxx − Vyy|/|Vzz|. In the methods other than HSE06, b and Vzz are from the principal values whose axes lie nearest to HSE06's. An atom's spin is the net spin, in electrons, of all the space that is nearer to it than to any other atom, so a vacancy's is shared among its neighbours. The parts by angular momentum are those within its PAW sphere, which misses much of a diffuse orbital and can take in some of a neighbour's. Places are in Å from the defect's middle. They and the axes are in the Cartesian frame of the primitive cell below. A small v is a vacancy.", "notes": ["Spin lies in the d shell of Hf. Except in high-spin d⁵ and octahedral d³, the missing orbital term can change its couplings by up to a factor of three, or even their sign."], "structure_in_HSE06": {"in_words": "One B lies 0.47 Å from a 4-fold site of Si, with 3 O at 1.39 Å. A 3-fold site of O is empty, 2.09 Å from the B.", "atoms_as_element_x_y_z_spin": ["B 0.00 -0.80 -0.67 0.07", "O 0.00 -1.47 0.55 0.04", "O 1.13 -0.52 -1.43 0.01", "O -1.13 -0.52 -1.43 0.01", "Hf 0.00 2.92 1.12 0.33", "Hf 0.00 -0.40 2.54 0.26", "O 0.00 1.67 2.94 0.07", "Hf 0.00 -0.42 -3.36 0.00", "O 1.21 2.83 -0.79 0.03", "O -1.21 2.84 -0.79 0.03", "O -2.07 -0.39 2.15 0.03", "O 2.06 -0.39 2.15 0.03", "O 0.00 -2.52 -3.00 0.00"]}, "spin_on_all_atoms_by_element": {"HSE06": {"B": 0.07, "Hf": 0.6, "O": 0.31, "Si": 0.01}, "DD-PBE0": {"B": 0.07, "Hf": 0.6, "O": 0.31, "Si": 0.01}, "r²SCAN": {"B": 0.07, "Hf": 0.61, "O": 0.31, "Si": 0.01}, "PBEsol": {"B": 0.08, "Hf": 0.59, "O": 0.32, "Si": 0.01}}, "isotopes": {"¹¹B": {"I": "3/2", "γ/2π_MHz/T": 13.663, "Q_barn": 0.04059, "natural_abundance_percent": 80.1, "tests_on_radicals": {"with s-like spin": {"all_electron_a_in_HSE06_MHz": 375, "VASP's_error_percent": {"HSE06": 1, "r²SCAN": 2, "PBEsol": 4}}, "with pure p spin": {"all_electron_a_in_HSE06_MHz": -22.0, "VASP's_error_percent": {"HSE06": 99, "r²SCAN": -81, "PBEsol": 5}}, "VASP's_error_in_b_in_HSE06_percent": 2}}, "¹⁷⁷Hf": {"I": "7/2", "γ/2π_MHz/T": 1.728, "Q_barn": 3.37, "natural_abundance_percent": 18.6, "tests_on_radicals": {"with pure d spin": "none", "with s-like spin": {"all_electron_a_in_HSE06_MHz": 511, "VASP's_error_percent": {"HSE06": 10, "r²SCAN": 10, "PBEsol": 12}}, "VASP's_error_in_b_in_HSE06_percent": -7}}, "²⁹Si": {"I": "1/2", "γ/2π_MHz/T": -8.465, "natural_abundance_percent": 4.6832, "tests_on_radicals": {"with s-like spin": {"all_electron_a_in_HSE06_MHz": -416, "VASP's_error_percent": {"HSE06": 1, "r²SCAN": -5, "PBEsol": 2}}, "with pure p spin": {"all_electron_a_in_HSE06_MHz": -145, "VASP's_error_percent": {"HSE06": 3, "r²SCAN": -15, "PBEsol": 8}}, "VASP's_error_in_b_in_HSE06_percent": -1}}, "¹⁷O": {"I": "5/2", "γ/2π_MHz/T": -5.774, "Q_barn": -0.0256, "natural_abundance_percent": 0.038, "tests_on_radicals": {"with s-like spin": {"all_electron_a_in_HSE06_MHz": -275, "VASP's_error_percent": {"HSE06": 3, "r²SCAN": 15, "PBEsol": 6}}, "with pure p spin": {"all_electron_a_in_HSE06_MHz": -58.8, "VASP's_error_percent": {"HSE06": 5, "r²SCAN": 69, "PBEsol": 19}}, "VASP's_error_in_b_in_HSE06_percent": 2}}}, "about_the_shells": "No symmetry was imposed on the runs. The approximate point group has those of the crystal's operations that keep the nearby atoms within 0.07 Å (0.2 Å in a flexible network, if its bonds match), and the main spins and their couplings within 15%, in HSE06 or on a mesh if one was run. Spins and tensors are averaged over it, since the supercell and its k-point often have less symmetry than the defect. Where they split like nuclei by more than that, the group found is too low. A shell is the nuclei of one element that lie about as far from the defect's middle and whose principal values match within about 5% of the largest, by symmetry or by chance. Its values are their mean, and its place, neighbours and axis are those of one of them. Only the defect's own atoms, those with the most spin and the most strongly coupled are given, and none that lies nearly as close to the defect's image in the next cell. The values are for one frozen structure, whose spin can be gathered on fewer atoms than ESR finds. A real centre that hops or tunnels between like distortions shows their average, and one on another of the host's sites may differ.", "approximate_point_group": "Cs", "shells": [{"nucleus": "¹¹B", "count": 1, "role": "the defect's own", "place_Å": "0.00 -0.80 -0.67", "from_the_nearest_atom_with_the_most_spin_Å": 4.13, "neighbours": "3 O at 1.39 Å", "spin_on_each_atom": {"HSE06": 0.073, "DD-PBE0": 0.073, "r²SCAN": 0.07, "PBEsol": 0.076}, "spin_in_its_sphere_in_HSE06": {"p": 0.003}, "isotropic_a_MHz": {"HSE06": -1.05, "DD-PBE0": -1.15, "r²SCAN": -0.51, "PBEsol": -0.29}, "core's_part_of_a_in_HSE06_MHz": -0.61, "axial_b_MHz": {"HSE06": 1.25, "DD-PBE0": 1.22, "r²SCAN": 1.18, "PBEsol": 1.53}, "principal_values_in_HSE06_MHz": [-2.73, -1.86, 1.45], "axis_of_b_in_HSE06": "0.00 0.86 0.52", "quadrupole_coupling_eQVzz/h_MHz": {"HSE06": 3.37, "DD-PBE0": 3.4, "r²SCAN": 3.35, "PBEsol": 3.02}, "η_in_HSE06": 0.13}, {"nucleus": "¹⁷⁷Hf", "count": 1, "role": "the one with the most spin in HSE06", "place_Å": "0.00 2.92 1.12", "neighbours": "7 O at 2.10 to 2.26 Å", "spin_on_each_atom": {"HSE06": 0.33, "DD-PBE0": 0.33, "r²SCAN": 0.332, "PBEsol": 0.316}, "spin_in_its_sphere_in_HSE06": {"s": 0.006, "p": 0.009, "d": 0.163}, "isotropic_a_MHz": {"HSE06": 173, "DD-PBE0": 174, "r²SCAN": 176, "PBEsol": 178}, "axial_b_MHz": {"HSE06": 14.1, "DD-PBE0": 14.2, "r²SCAN": 13.2, "PBEsol": 14.4}, "principal_values_in_HSE06_MHz": [201, 165, 153], "axis_of_b_in_HSE06": "0.00 0.97 0.25"}, {"nucleus": "¹⁷⁷Hf", "count": 1, "place_Å": "0.00 -0.40 2.54", "from_the_nearest_atom_with_the_most_spin_Å": 3.61, "neighbours": "7 O at 2.10 to 2.29 Å", "spin_on_each_atom": {"HSE06": 0.263, "DD-PBE0": 0.261, "r²SCAN": 0.263, "PBEsol": 0.259}, "spin_in_its_sphere_in_HSE06": {"s": 0.003, "p": 0.006, "d": 0.162}, "isotropic_a_MHz": {"HSE06": 69.6, "DD-PBE0": 70.1, "r²SCAN": 68.0, "PBEsol": 75.3}, "axial_b_MHz": {"HSE06": 9.1, "DD-PBE0": 9.17, "r²SCAN": 8.2, "PBEsol": 9.87}, "principal_values_in_HSE06_MHz": [87.8, 65.0, 56.1], "axis_of_b_in_HSE06": "0.00 -0.60 0.80"}, {"nucleus": "²⁹Si", "count": 1, "place_Å": "0.01 2.87 4.06", "from_the_nearest_atom_with_the_most_spin_Å": 2.95, "neighbours": "4 O at 1.62 to 1.64 Å", "spin_on_each_atom": {"HSE06": 0.008, "DD-PBE0": 0.008, "r²SCAN": 0.008, "PBEsol": 0.008}, "spin_in_its_sphere_in_HSE06": {"s": 0.004, "p": 0.002, "d": 0.002}, "isotropic_a_MHz": {"HSE06": -34.2, "DD-PBE0": -34.0, "r²SCAN": -34.8, "PBEsol": -37.6}, "axial_b_MHz": {"HSE06": -0.84, "DD-PBE0": -0.86, "r²SCAN": -0.89, "PBEsol": -0.71}, "principal_values_in_HSE06_MHz": [-35.9, -33.6, -33.2], "axis_of_b_in_HSE06": "0.00 0.86 0.51"}, {"nucleus": "¹⁷O", "count": 1, "place_Å": "0.00 4.97 0.67", "from_the_nearest_atom_with_the_most_spin_Å": 2.1, "neighbours": "1 Si at 1.63 Å and 2 Hf at 2.10 to 2.26 Å", "spin_on_each_atom": {"HSE06": 0.012, "DD-PBE0": 0.012, "r²SCAN": 0.013, "PBEsol": 0.013}, "spin_in_its_sphere_in_HSE06": {"s": 0.003, "p": 0.005}, "isotropic_a_MHz": {"HSE06": -25.2, "DD-PBE0": -25.0, "r²SCAN": -27.1, "PBEsol": -27.6}, "core's_part_of_a_in_HSE06_MHz": 0.33, "axial_b_MHz": {"HSE06": -1.28, "DD-PBE0": -1.29, "r²SCAN": -1.43, "PBEsol": -1.35}, "principal_values_in_HSE06_MHz": [-27.8, -24.1, -23.8], "axis_of_b_in_HSE06": "0.00 0.91 -0.42", "quadrupole_coupling_eQVzz/h_MHz": {"HSE06": -2.97, "DD-PBE0": -2.97, "r²SCAN": -2.79, "PBEsol": -2.72}, "η_in_HSE06": 0.83}, {"nucleus": "¹⁷⁷Hf", "count": 1, "place_Å": "0.00 -3.66 1.05", "from_the_nearest_atom_with_the_most_spin_Å": 6.58, "neighbours": "8 O at 2.12 to 2.29 Å", "spin_on_each_atom": {"HSE06": 0.004, "DD-PBE0": 0.003, "r²SCAN": 0.004, "PBEsol": 0.005}, "spin_in_its_sphere_in_HSE06": {"d": 0.002}, "isotropic_a_MHz": {"HSE06": 17.7, "DD-PBE0": 17.4, "r²SCAN": 17.9, "PBEsol": 21.9}, "axial_b_MHz": {"HSE06": 0.61, "DD-PBE0": 0.61, "r²SCAN": 0.61, "PBEsol": 0.7}, "principal_values_in_HSE06_MHz": [18.9, 17.3, 16.9], "axis_of_b_in_HSE06": "0.00 1.00 0.10"}, {"nucleus": "¹⁷O", "count": 1, "place_Å": "0.00 -1.47 0.55", "from_the_nearest_atom_with_the_most_spin_Å": 4.42, "neighbours": "1 B at 1.39 Å and 2 Hf at 2.25 Å", "spin_on_each_atom": {"HSE06": 0.041, "DD-PBE0": 0.041, "r²SCAN": 0.041, "PBEsol": 0.041}, "spin_in_its_sphere_in_HSE06": {"s": 0.001, "p": 0.012}, "isotropic_a_MHz": {"HSE06": -7.35, "DD-PBE0": -7.56, "r²SCAN": -10.3, "PBEsol": -6.87}, "core's_part_of_a_in_HSE06_MHz": 2.04, "axial_b_MHz": {"HSE06": -3.33, "DD-PBE0": -3.36, "r²SCAN": -3.64, "PBEsol": -3.29}, "principal_values_in_HSE06_MHz": [-14.0, -4.04, -4.0], "axis_of_b_in_HSE06": "0.00 0.99 -0.12", "quadrupole_coupling_eQVzz/h_MHz": {"HSE06": 5.38, "DD-PBE0": 5.38, "r²SCAN": 5.12, "PBEsol": 4.97}, "η_in_HSE06": 0.52}, {"nucleus": "²⁹Si", "count": 1, "place_Å": "-0.01 6.18 -0.41", "from_the_nearest_atom_with_the_most_spin_Å": 3.6, "neighbours": "4 O at 1.62 to 1.63 Å", "spin_on_each_atom": {"HSE06": 0.003, "DD-PBE0": 0.003, "r²SCAN": 0.003, "PBEsol": 0.004}, "spin_in_its_sphere_in_HSE06": {"s": 0.001, "p": 0.002}, "isotropic_a_MHz": {"HSE06": -12.2, "DD-PBE0": -11.9, "r²SCAN": -13.2, "PBEsol": -14.8}, "axial_b_MHz": {"HSE06": -0.7, "DD-PBE0": -0.69, "r²SCAN": -0.73, "PBEsol": -0.75}, "principal_values_in_HSE06_MHz": [-13.6, -11.5, -11.5], "axis_of_b_in_HSE06": "0.00 0.78 -0.62"}], "agreement_between_methods": {"about": "Each is against HSE06. The overlap is 1 − Σ|s − s′|/Σ(|s| + |s′|) over all atoms, and is 1 where their spins are the same. The counts and the mean are over the shells above that have a principal value of 5 MHz or more in HSE06, and the mean is of the changes' sizes, in the principal value whose axis lies nearest to that of HSE06's largest. DD-PBE0 has nearly HSE06's share of exact exchange in this host, so their agreement is little test.", "DD-PBE0": {"overlap_of_the_atoms'_spins": 1.0, "shells_with_the_same_sign_of_a": "7 of 7", "same_strongest_shell": true, "mean_change_in_the_largest_principal_value_percent": 1}, "r²SCAN": {"overlap_of_the_atoms'_spins": 0.99, "shells_with_the_same_sign_of_a": "7 of 7", "same_strongest_shell": true, "mean_change_in_the_largest_principal_value_percent": 7}, "PBEsol": {"overlap_of_the_atoms'_spins": 0.98, "shells_with_the_same_sign_of_a": "7 of 7", "same_strongest_shell": true, "mean_change_in_the_largest_principal_value_percent": 11}}, "host_crystal": {"space_group": "I4_1/amd", "primitive_cell_Å": ["3.2906 3.2906 2.9854", "-3.2906 -3.2906 2.9854", "3.2906 -3.2906 -2.9854"], "supercell_matrix": [[3, 1, 1], [-1, 0, 2], [-2, -3, -2]], "nearest_image_Å": 13.7}, "run_times": ["a rough start in PBEsol or PBEsol+U, an HSE06 relaxation, and the couplings in HSE06 and then in the three other methods, in VASP (179 atoms): 14,565 s on 16 vCPUs (Intel Xeon)."]}